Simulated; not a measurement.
{"formula": "Bi12MnO20", "space_group": "C2", "property": "lattice thermal conductivity", "of": {"temperature_K": 600}, "method": {"name": "the phonons' Boltzmann equation with three-phonon, four-phonon and isotope scattering but none by spins, and wave-like tunnelling between branches, on forces from r²SCAN+U", "program": "The DFT code, phono3py 4.13 and FourPhonon 1.3, with our own scripts for the force constants", "known_error": "In our tests near 300 K, some in PBEsol, crystals that were too anharmonic for this method or had imaginary modes came out at 0.3 to 4 times the measured value."}, "notes": ["The forces are those of the ferromagnetic state that was calculated, at 0 K. Heat that the spins carry is left out, and so is their scattering of phonons. That scattering would lower the lattice's part, above all where the spins are disordered. In our test at 300 K, MnF₂, MnO and MnTe, and NiO and Fe₂O₃ with a U, came out at 0.7 to 1.4 times their measured conductivities, but Cr₂O₃ at 3.4 times.", "An element's sites are numbered in the order in which the structure lists them.", "Wavevectors q are in the reciprocal axes of the conventional cell.", "The vibrations are calculated without spin–orbit coupling, which can shift them with such heavy atoms.", "The remaining notes are on the crystal's structure and ground state.", "In our tests on oxides, the gap in r²SCAN with a U missed measured ones by 0.5 eV on average, and was about as often too wide as too narrow.", "r²SCAN+U can choose the wrong magnetic order, or give one to a crystal that really has none."], "caution": "Some of these results are doubtful; see the notes after them.", "structure": {"cell": {"a": 14.441, "b": 10.194, "c": 10.191, "beta": 134.83}, "sites": [["Bi", "4c", 0.0167, 0, 0.3354], ["Bi", "4c", 0.019, 0.648, 0.7005], ["Bi", "4c", 0.1744, 0.3089, 0.8511], ["Bi", "4c", 0.1761, 0.1439, 0.1942], ["Bi", "4c", 0.1786, 0.5048, 0.1616], ["Bi", "4c", 0.1881, 0.343, 0.5124], ["Mn", "2a", 0, 0.8256, 0], ["O", "4c", 0.0092, 0.4593, 0.258], ["O", "4c", 0.014, 0.1892, 0.7645], ["O", "4c", 0.0999, 0.9261, 0.0028], ["O", "4c", 0.1093, 0.7437, 0.2239], ["O", "4c", 0.1312, 0.071, 0.6204], ["O", "4c", 0.1351, 0.5761, 0.6473], ["O", "4c", 0.1955, 0.6336, 0.002], ["O", "4c", 0.197, 0.0244, 0.3955], ["O", "4c", 0.2463, 0.3166, 0.3765], ["O", "4c", 0.2457, 0.3399, 0.1115]], "relaxed_in": "r²SCAN+U (U = 1.7 eV on Mn)", "starting_structure": "a measured one from the Crystallography Open Database"}, "values": {"conductivity_W_per_m_K": null}, "ground_state": {"method": "r²SCAN+U", "program": "dft", "energy_above_hull_meV_per_atom": 23, "magnetic_order": "ferromagnetic", "kind_of_order_is_decided_in_this_method": false}, "notes_on_the_results": {"notes": ["The conductivity isn't settled, since at 600 K the calculated widths of its phonons are on average 19.2% of their frequencies, counting none as over 100%, and we trust this perturbation theory only up to 8%. Without four-phonon scattering, whose calculated rates are unsure once they are so high, the mean width would be 12.0%. The fitted force constants give no imaginary phonon.", "The solution itself came to 0.80 W/(m K), as a mean over directions. That and the figures below may be far off, and count as no values. In our tests, crystals that were too anharmonic mostly came out at 0.4 to 0.9 times their measured conductivities, but CuI at 4 times. The force constants were fitted to the forces in 142 randomly displaced supercells, with Born charges found by perturbation theory with PBEsol+U, on the crystal as relaxed in that, with a U of 3.9 eV on Mn.", "By direction, the solution came to 0.77 W/(m K) along a, 0.76 along b and 0.80 along c, and its principal values are 0.76, 0.77 and 0.87. The lowest lies along b.", "The heat capacity is 2.45 MJ/(m³ K). In displacements as large as classical thermal motion's, the cubic forces are 23% of the harmonic ones. The strongest bonds set that figure, which says little of a loosely held atom. Over all the modes, most of which carry little heat, the phonons' widths are on average 19.2% of their frequencies, and would be 12.0% without four-phonon scattering. Four-phonon collisions make 33% of the scattering of those that carry the heat.", "Half of the heat is carried by phonons below 25 cm⁻¹, and nine tenths below 326, in a spectrum that reaches 704 and whose widest gap runs from 392 to 435. Half is carried by free paths of over 4.4 nm, in modes that hold 0.37% of the heat capacity. Half is carried by phonons that are faster than 1.6 km/s, and half by those that live longer than 2.2 ps. These medians follow whichever modes still carry the heat, so more scattering can raise them.", "By frequency, in steps of 100 cm⁻¹ from zero, the shares of the heat are 79, 5, 5, 4, 2 and 3%, with 2% above 600. By branch, counted from the lowest at each wavevector, the first 6 carry 29, 26, 16, 0, 1 and 0%, and the other 93 together 28%.", "These are the 8 modes with the largest shares of the heat on this mesh of 150 wavevectors, each with its number of equivalent wavevectors, its frequency, speed and lifetime, and their joint share: branch 3 at q = (0, 1/5, 0), ×2, 22 cm⁻¹, 3.2 km/s, 4.8 ps, 5.0%; branch 2 at q = (1/3, 0, −1/5), ×2, 16 cm⁻¹, 2.1 km/s, 6.8 ps, 4.1%; branch 1 at q = (0, 0, 1/5), ×2, 15 cm⁻¹, 1.7 km/s, 7.3 ps, 3.5%; branch 1 at q = (1/3, 0, −1/5), ×2, 14 cm⁻¹, 1.7 km/s, 8.9 ps, 3.3%; branch 1 at q = (1/3, 1/5, −1/5), ×4, 18 cm⁻¹, 1.9 km/s, 4.2 ps, 3.3%; branch 2 at q = (0, 0, 1/5), ×2, 20 cm⁻¹, 1.9 km/s, 5.4 ps, 3.2%; branch 1 at q = (0, 1/5, 1/5), ×4, 20 cm⁻¹, 1.8 km/s, 4.0 ps, 3.1%; branch 1 at q = (0, 1/5, 0), ×2, 9 cm⁻¹, 1.6 km/s, 11 ps, 3.0%. The modes nearest Γ also stand for the longer waves that the mesh misses, so their shares, and those of the lowest frequencies, depend on the mesh. The four-phonon rates are sampled at random, so the lifetime and share of a mode that is scattered mostly that way can be far off.", "It would be 11% higher without four-phonon scattering, the same with one isotope of each element, and the same by relaxation times. Tunnelling between modes gives 82% of it, or 0.66 W/(m K), which is left out of the shares of the heat above. Our own correction for the longest sound waves, which phono3py's mesh samples poorly, gives 4% of the conductivity. In grains of 100 nm, whose walls scatter every phonon, it is 0.79 W/(m K), or 99% as much. Of the heat in those grains, tunnelling aside, half is carried below 27 cm⁻¹ and nine tenths below 340, and the lowest three branches carry 68%. With the bulk crystal's tunnelling, the conductivity within such a grain is 0.77 W/(m K) along a, 0.75 along b and 0.79 along c. Tunnelling isn't calculated again for the mean values without four-phonon scattering, with one isotope of each element and in grains, but is held at 0.66 W/(m K).", "By the fitted force constants, the lowest optical mode at Γ is 41 cm⁻¹, with 94% of its kinetic energy on Bi (24% on Bi2 and 24% on Bi1); and the lowest mode of the waves that double the cell, at the zone-boundary point q = (1, 0, 0), is 27 cm⁻¹, with 93% of its kinetic energy on Bi (27% on Bi3 and 23% on Bi5). Under 40 cm⁻¹ the fit can be off by tens of cm⁻¹, and can hide a weak instability.", "At 600 K its phonons are strongly damped. Heat then also shifts their frequencies, which is left out, and can change the value by a third or more.", "A separate calculation of its harmonic spectrum, by frozen waves, found no imaginary mode at its own wavevectors.", "The remaining notes are on the crystal's structure and ground state.", "An atom of Mn has a shortest bond of 1.75 Å, against 1.91 in the starting structure. So it may have ended in a lower spin state than the real crystal's, and then the structure, moments and gap aren't the real one's.", "The crystal's relaxation began in space group I23 with 33 atoms in the primitive cell, and didn't keep that symmetry.", "The magnetic order is undecided, since the lowest states are too close to rank with confidence. The spins lie 8.8 Å or more apart and hardly couple, so they would be paramagnetic at all but the lowest temperatures.", "The gap depends on the order: in r²SCAN+U and on the same k-points, another state, with opposed spins and no net moment, has a gap that is 0.06 eV wider."]}, "run_times": {"this_property": ["Drawing of randomly displaced supercells: 7 s on 4 vCPUs (AMD EPYC).", "r²SCAN+U single point, 146 runs (spin-polarised): from 47 s (99 atoms, 4 k-points) to 8.6 min (165 atoms, 12 k-points) on 16 vCPUs, summing to 5.3 h.", "PBEsol+U single point (33 atoms, 3×3×3 k-mesh, spin-polarised): 33 s on 16 vCPUs (AMD EPYC).", "PBEsol+U relaxation, 2 runs (33 atoms, spin-polarised): 1.9 min (96 k-points, 2 steps) and 9.6 min (48 k-points, 22 steps) on 16 vCPUs (AMD EPYC).", "PBEsol+U single point with band energies, 2 runs (33 atoms, 96 k-points, spin-polarised): 3.6 min (bands at 92 k-points) and 4.0 min (bands at 121 k-points) on 16 vCPUs (AMD EPYC).", "PBEsol+U DFPT permittivity and Born charges with their ground state (33 atoms, 48 k-points, 4×4×4 k-mesh for the field's response in a reduced basis, spin-polarised): 9.4 min on 32 vCPUs (AMD EPYC).", "phono3py and FourPhonon, phonon Boltzmann transport with three-phonon scattering and randomly sampled four-phonon processes, after a fit of force constants to given forces (33 atoms, 150 three-phonon q-points): 30 min on 32 vCPUs (Intel Xeon).", "Together these used 112 vCPU-hours."]}}